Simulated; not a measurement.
{"step": "Ta(CH3O)3(NH2)* → Ta(CH3O)3(NH)* + H*", "face": "ε-TaN(10-11)", "about": "Part of a network of reactions for the thermal atomic layer deposition of TaN on itself. The slab was cut from the crystal at rev-vdW-DF2's lattice (a = 5.210, c = 2.913 Å), and is 9.2 Å thick, with its lowest 58% of atoms held and N outermost. In rev-vdW-DF2 it had the lowest surface energy of 12 endings with the film's own formula, of 4 low-index faces that aren't polar, each in its smallest cell. In rev-vdW-DF2's tests of this slab with Cl, CO and an adatom, a finer k-mesh than the energies' moved an energy of adsorption by up to 0.02 eV (0.7%), a wider cell (where the site was the same) by 0.006 eV (0.3%), and more held layers by 0.03 eV (1.1%), where the percentages are of those energies' mean size. Vibrations are taken on a rigid slab, so by the reduced mass the stretch of a bond to one of its N, other than H's, can be a quarter or more too low. The film is taken to be this form of the crystal, though it may grow in another, or be amorphous.", "method": "Plane-wave PAW DFT in our DFT code. rev-vdW-DF2 made the structures and vibrations, from starts that learned potentials proposed, and r²SCAN+rVV10, optB88-vdW and RPBE are single points on those structures. optB88-vdW is close kin to rev-vdW-DF2, so their agreement shows little, and RPBE has no dispersion, so it binds large fragments too weakly. A star marks what is adsorbed. Each fragment is alone in its cell on a clean face, where a film that grows is crowded and rough. Energies are electronic, with no zero-point energy unless they say so. The slab is Ta48N48, with its lowest 56 atoms held, in a cell of 1.12 nm² by 27.5 Å, with a dipole correction. Its k-mesh is 2×2 shifted for structures and 3×3 shifted for energies, which are extrapolated from a Gaussian smearing of 0.2 eV. Each energy had a search for lower electronic states. rev-vdW-DF2's also tested for a magnet, and the other methods have spin only where it found one. Wavenumbers are with the slab held still, so by the reduced mass the stretch of a bond to one of its atoms is too low, by up to about half where that atom is much the lighter. Reactants and products are each at their lowest found, and apart, from runs that aren't among those timed here. Atoms count as bonded within 1.22 times the sum of their covalent radii plus 0.1 Å, and hollows of different stacking aren't told apart.", "search": "The learned potential PET-MAD began 18 scans and 40 guesses with the bonds half made, and refined the lowest, which it also tried at 24 other places. Another learned potential climbed from 32 copies of the lowest tops. DFT tried 4 of the lowest paths, and a lower one may exist. Moves between sites and conformers are taken to be faster than the step. One calculator jumped between all these structures, which is the likely cause of any warning on its trajectory's energy.", "known_errors": ["Against 15 barriers of small molecules on Ru, Rh, Ir and NiAl, derived from measurements (three are those of functionals that match molecular beams, one of them RPBE), the mean absolute error was 0.41 eV (46% of the mean size) in rev-vdW-DF2, 0.50 (55%) in r²SCAN+rVV10, 0.35 (39%) in optB88-vdW and 0.16 (18%) in RPBE. On average rev-vdW-DF2 put the 7 from the gas 0.56 eV (77%) too low, the 5 splittings on the surface 0.29 eV (31%) too low and the 3 recombinations 0.28 eV (22%) too high. In rev-vdW-DF2, 29 differences between them of over 0.2 eV (0.87 on average) were 58% off, and 86% had the right sign. So rev-vdW-DF2 missed our pass mark (0.2 eV and 25%, with differences under 50% off and 85% right in sign). RPBE met it. Trends between faces are barely tested. No measured case had a halogen, a precursor or a large ligand, or was on Mo or a silicide.", "In all 26 whole reactions that were checked against tabulated enthalpies (of metal halides, carbonyls and RuO₄), all four methods put the way from the gaseous precursor to the film too far uphill, by a mean 1.6 to 1.9 eV a molecule (47% to 57% of the mean size). Their spread doesn't show this error, and how it's shared among the steps is unknown.", "A random 162 steps were searched again on PET-MAD alone, about three times as hard and from another seed. In rev-vdW-DF2 its top was over 0.1 eV lower (about 14% of a typical barrier) in 24, and that much higher in 11. Only 10 of the lower ones were converged saddles that lead to the products, and those were at most 0.5 eV lower.", "As a test of the program alone, VASP made r²SCAN+rVV10 single points on the same structures for 1099 steps of smaller fragments without spin. Its barriers differed from our DFT code's by a mean 0.004 eV (0.6% of their mean size), and by at most 0.03."], "outcome": "The top is a saddle that was converged on DFT's forces, with a negative curvature along its mode. DFT relaxations from its two sides gave the structures before and after it. Those could stop at 0.05 eV/Å, so either may be a shelf and no true minimum.", "top_above_the_reactants_eV": {"rev-vdW-DF2": 1.06, "r²SCAN+rVV10": 1.1, "optB88-vdW": 1.12, "RPBE": 1.02, "range": "0.10 eV, 9% of their mean size (0.06 eV without RPBE)"}, "reaction_energy_eV": {"rev-vdW-DF2": -0.9, "r²SCAN+rVV10": -0.9, "optB88-vdW": -0.85, "RPBE": -0.64, "range": "0.26 eV, 32% of their mean size (0.05 eV without RPBE)", "signs": "agree"}, "rates": {"about": "By transition-state theory, at kT/h over the highest in free energy of the top and the two sides, with no tunnelling, diffusion or count of equivalent paths. Where two fragments meet, a constant is per site, and is to be multiplied by both coverages. The adsorbate's atoms vibrate harmonically on a rigid slab, with imaginary modes and those under 50 cm⁻¹ raised to that, which understates the entropy of what is loosely bound.", "°C": [200, 300, 400], "forward": {"rev-vdW-DF2_zero_point_change_to_the_top_eV": -0.16, "rev-vdW-DF2_prefactor_over_the_top_at_300_°C_per_s": "2.7e+13", "log10_rate_constant_per_s": {"rev-vdW-DF2": [3.8, 5.5, 6.8], "r²SCAN+rVV10": [3.4, 5.2, 6.5], "optB88-vdW": [3.2, 5.0, 6.3], "RPBE": [4.3, 5.9, 7.1], "range": [1.1, 0.9, 0.8], "range_without_RPBE": [0.6, 0.5, 0.5]}}, "backward": {"rev-vdW-DF2_zero_point_change_to_the_top_eV": -0.04, "rev-vdW-DF2_prefactor_over_the_top_at_300_°C_per_s": "4.8e+13", "log10_rate_constant_per_s": {"rev-vdW-DF2": [-6.8, -3.2, -0.6], "r²SCAN+rVV10": [-7.2, -3.5, -0.9], "optB88-vdW": [-7.0, -3.3, -0.7], "RPBE": [-3.7, -0.6, 1.6], "range": [3.5, 2.9, 2.5], "range_without_RPBE": [0.4, 0.3, 0.3]}}}, "in_rev-vdW-DF2": {"apart": {"Ta(CH3O)3(NH2)*": "Ta to 1 N and 4 Ta; O to 1 Ta (×2); N to 1 Ta", "Ta(CH3O)3(NH)*": "Ta to 2 N and 4 Ta; O to 1 Ta (×2); N to 2 Ta", "H*": "H to 2 Ta"}, "along_the_path": {"before": {"eV_against_the_top_on_the_structures_mesh": -0.95, "parting_N17–H18_Å": 1.02, "bonded": "Ta to 1 N and 4 Ta; O to 1 Ta (×2); N to 1 Ta"}, "top": {"eV_against_the_top_on_the_structures_mesh": 0.0, "parting_N17–H18_Å": 1.39, "bonded": "Ta to 1 N and 4 Ta; O to 1 Ta (×2); N to 1 Ta; H to 1 N and 1 Ta"}, "after": {"eV_against_the_top_on_the_structures_mesh": -0.9, "parting_N17–H18_Å": 2.47, "bonded": "Ta to 1 N and 4 Ta; O to 1 Ta (×2); N to 1 Ta; H to 1 N"}}, "at_the_top": {"bonds_to_the_slab_Å": {"Ta1–N(s)": [2.35], "Ta1–Ta(s)": [2.87, 3.02, 3.13, 3.32], "O6–Ta(s)": [2.04], "O16–Ta(s)": [2.1], "N17–Ta(s)": [2.23], "H18–N(s)": [1.25], "H18–Ta(s)": [2.19]}, "own_bonds_Å": {"Ta1–O6": 2.15, "C2–O6": 1.43, "Ta1–O11": 1.9, "C7–O11": 1.41, "Ta1–O16": 2.11, "C12–O16": 1.43, "Ta1–N17": 2.04}, "bader_charge_e": -0.41, "bader_charges_e": {"Ta1": 1.95, "C2": 0.47, "O6": -1.18, "C7": 0.52, "O11": -1.12, "C12": 0.47, "O16": -1.17, "N17": -1.34}, "work_function_eV": {"clean": 4.28, "with_it": 3.45}, "d_band_centre_of_the_bonded_atoms_when_clean_eV": 0.9, "largest_move_of_a_slab_atom_Å": 0.16, "wavenumbers_cm-1": "1420i 98i 47 60 76 91 94 97 114 144 158 168 175 194 223 257 286 323 349 372 401 432 483 515 601 617 804 998 1026 1077 1121 1131 1131 1137 1152 1156 1298 1398 1410 1415 1417 1426 1427 1435 1437 1441 1448 2892 2910 2924 2957 2979 2981 2993 3001 3017 3335", "structure_Å": "Ta1 0.00 0.00 1.37; C2 -0.90 2.80 2.58; H3 -0.09 3.32 3.11; H4 -1.39 2.08 3.25; H5 -1.65 3.53 2.23; O6 -0.34 2.12 1.45; C7 2.64 -0.02 3.11; H8 2.73 -0.56 4.06; H9 3.10 0.97 3.20; H10 3.16 -0.59 2.32; O11 1.27 0.12 2.78; C12 -1.45 -2.65 2.42; H13 -1.15 -3.69 2.59; H14 -2.45 -2.65 1.96; H15 -1.47 -2.11 3.38; O16 -0.48 -2.05 1.56; N17 -2.03 0.19 1.41; H18 -3.07 1.03 1.03; H19 -2.61 -0.61 1.71; Ta(s) 1.12 0.23 -1.27; Ta(s) -2.25 0.15 -0.81; Ta(s) -0.05 2.77 -0.46; Ta(s) -0.15 -2.37 -0.49; N(s) 1.52 -1.28 0.10; N(s) -3.88 1.25 0.10"}}, "doubts": ["Some of these results are doubtful; see the notes after them."], "notes_on_the_results": {"doubts": ["The top has a second imaginary mode, of 98i cm⁻¹, so a lower structure may lie near."]}, "run_times": ["a search for a fragment's poses with the learned potential PET-MAD (115 atoms): 1,204 s on 16 vCPUs (Intel Xeon).", "a search for a step's saddles with the learned potential PET-MAD (115 atoms): 788 s on 16 vCPUs (Intel Xeon).", "rev-vdW-DF2 search for a saddle and its ends in our DFT code, with the learned potential PET-MAD choosing the steps, 2 runs (115 atoms): 1,194 to 2,468 s each on 16 vCPUs (AMD EPYC).", "rev-vdW-DF2 relaxation of a slab in our DFT code (96 atoms): 72 s on 16 vCPUs (AMD EPYC).", "rev-vdW-DF2 single point on a slab in our DFT code, with a search for lower electronic states, 3 runs (96 to 115 atoms): 88 to 674 s each on 16 vCPUs (AMD EPYC, Intel Xeon).", "r²SCAN+rVV10 single point on a slab in our DFT code, with a search for lower electronic states, 2 runs (96 to 115 atoms): 280 to 282 s each on 16 vCPUs (AMD EPYC).", "optB88-vdW single point on a slab in our DFT code, with a search for lower electronic states, 2 runs (96 to 115 atoms): 117 to 127 s each on 16 vCPUs (AMD EPYC, Intel Xeon).", "RPBE single point on a slab in our DFT code, with a search for lower electronic states, 2 runs (96 to 115 atoms): 103 to 135 s each on 16 vCPUs (AMD EPYC, Intel Xeon).", "searches for saddles and their ends with a learned potential, and not DFT (115 atoms): 21 s on one shared H100.", "rev-vdW-DF2 force constants of an adsorbate by finite differences in our DFT code, 4 runs (115 atoms): 788 to 1,555 s each on 16 vCPUs (AMD EPYC, Intel Xeon)."]}